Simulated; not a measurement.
{"formula": "Y2W2Si2C", "space_group": "C2/m", "property": "orbital make-up of the electronic states", "method": {"name": "r²SCAN, with Löwdin's projections of the states", "program": "our DFT code", "known_error": "In our tests on 61 crystals, our DFT code and VASP agreed within 0.05 eV on a centre and 1 point on a share nine times in ten, but another choice of orbitals often changes a share by 10 to 60% of itself, and typically moves a centre by 0.1 eV, or by 0.3 for an early metal's d and 0.7 for a metal's p."}, "notes": ["Our DFT code projects the states on free atoms' orbitals, made orthogonal by Löwdin's method, and our own script averages over energy, so counts and shares are approximate.", "A shell's centre is the mean energy of the middle 80% of its filled states, over all its element's atoms, and its marks are the means around their 10% and 90% points. Its count includes its share of the bonds, so a formally empty shell has one too.", "Energies are from the Fermi level, and states are counted down to −17 eV. A shell may have gaps between its marks, so its centre is a mean and needn't be a level. Weight in a distant band can pull a mark far out, and the centre too.", "Densities of states are of both spins, and are converged to about 5%, except beside narrow peaks and in dips. Those at the Fermi level are averaged over about 0.1 eV, so beside a steep edge they take in its tail.", "The rest of the states lies in shells that aren't named, such as most elements' outer s, or in no orbital, as between the atoms. Most metals' empty p shells aren't projected on, so their neighbours' counts and shares take in part of that weight.", "The d shell of Y is wide enough to take in part of the neighbours' states, so its weight in the filled states and at the Fermi level can be too high.", "These states are calculated without spin–orbit coupling, which would split W 5d."], "values": {"filled_shells": {"Y 4d": {"electrons_per_atom": 2.1, "centre_eV": null, "lower_mark_eV": null, "upper_mark_eV": -0.6}, "W 5d": {"electrons_per_atom": 5.0, "centre_eV": -2.92, "lower_mark_eV": -6.0, "upper_mark_eV": -0.8}, "Si 3p": {"electrons_per_atom": 3.0, "centre_eV": -3.46, "lower_mark_eV": -6.2, "upper_mark_eV": -1.5}, "C 2p": {"electrons_per_atom": 3.3, "centre_eV": -3.67, "lower_mark_eV": -5.1, "upper_mark_eV": -1.7}}, "states_at_the_fermi_level_per_eV_per_atom": 0.25, "mean_states_per_eV_per_atom_in_ranges_from_the_fermi_level": {"−1.5 to 0 eV": 0.46, "−0.3 to 0 eV": 0.29, "0 to 0.3 eV": 0.18, "0 to 1.5 eV": 0.47}, "shares_at_the_fermi_level_percent": {"W 5d": 52, "Y 4d": 30, "Si 3p": 8, "C 2p": 3, "the rest": 7}, "states_at_the_fermi_level_per_eV_per_atom_of_its_element": {"Y 4d": 0.27, "W 5d": 0.46, "Si 3p": 0.07, "C 2p": 0.049}}, "structure": {"cell": {"a": 11.043, "b": 3.838, "c": 7.117, "beta": 125.39}, "sites": [["Y", "4i", 0.4247, 0, 0.7028], ["W", "4i", 0.2074, 0, 0.0833], ["Si", "4i", 0.1321, 0, 0.6632], ["C", "2a", 0, 0, 0]], "relaxed_in": "r²SCAN", "starting_structure": "a calculated one from the Open Quantum Materials Database"}, "ground_state": {"method": "r²SCAN", "program": "our DFT code", "energy_above_hull_meV_per_atom": 0, "magnetic_order": "none"}, "notes_on_the_results": {"notes": ["Part of Y 4d lies far down, among the s bands, which pull its lower mark down to −8.1 eV, and can pull its centre too, which comes out at −2.75 eV, so neither is given as a value.", "Within 1.5 eV of the Fermi level the density of states, per eV and atom and averaged over about 0.1 eV, is highest (0.68) at +1.45 eV. Within 1.5 eV of the Fermi level it is lowest (0.17) at +0.15 eV."]}, "run_times": {"this_property": ["Our DFT code, r²SCAN single point with density of states (7 atoms, 11×11×11 k-mesh, 19×19×19 k-mesh for the density of states): 50 s on 16 vCPUs (AMD EPYC)."]}}